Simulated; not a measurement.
{"formula": "Cu6GeWS8", "space_group": "P6_3mc", "property": "phonon spectrum", "method": {"name": "harmonic phonons by finite displacements in r²SCAN", "program": "The DFT code for the forces and phonopy 4.13 for the interpolation, with our own scripts for the force constants and sums", "known_error": "In our tests of r²SCAN on insulators without moments, the highest optical frequency at Γ, without any longitudinal shift, was typically 1.3% from the measured one (91 crystals) and the entropy at 298 K 1.2% (62), with nine in ten within about 6 and 4%, but one soft polar mode was 30% too low."}, "notes": ["The force constants are from frozen waves at 4 distinct wavevectors, on a superlattice that is at least 15 Å across.", "The LO–TO splitting is from Born charges and ε∞ found by perturbation theory with r²SCAN.", "The sums over the modes are given whether or not the crystal survives to each temperature, and leave out anharmonicity and thermal expansion.", "An instability between the calculated wavevectors could be missed, as could a weak one to a uniform strain.", "The Debye temperature is that of a Debye spectrum with the same mean frequency, and can lie far from the usual one, which rests on the sound waves.", "The dispersion's lines are in the reciprocal axes of the conventional cell, and run from Γ up to the wave that doubles the primitive cell. A point with * is interpolated, which is least sure for the lowest branches, and can make a real mode imaginary. At ζ = 0 the longitudinal modes have their shift for that direction. Only the lowest and the highest modes are listed, and … stands for the rest.", "The values leave out spin–orbit coupling.", "The remaining notes are on the crystal's structure and ground state.", "r²SCAN puts Cu's and Ag's filled d levels too high, so such a compound's gap is typically 0.6 to 1.1 eV too narrow, and can close."], "structure": {"cell": {"a": 7.516, "c": 12.354}, "sites": [["Cu", "6c", 0.1615, 0.8385, 0], ["Cu", "6c", 0.4968, 0.5032, 0.2487], ["Ge", "2a", 0, 0, 0.2471], ["W", "2b", "1/3", "2/3", 0.8762], ["S", "2a", 0, 0, 0.429], ["S", "2b", "1/3", "2/3", 0.6938], ["S", "6c", 0.164, 0.836, 0.1851], ["S", "6c", 0.4969, 0.5031, 0.9363]], "relaxed_in": "r²SCAN", "starting_structure": "a measured one from the Crystallography Open Database"}, "values": {"has_imaginary_modes": false, "highest_frequency_cm-1": 441, "optical_frequencies_at_gamma_cm-1": [40, 40, 58, 58, 58, 71, 71, 72, 75, 78, 78, 80, 84, 84, 88, 91, 91, 98, 98, 99, 120, 120, 121, 121, 122, 125, 125, 129, 129, 129, 129, 141, 151, 151, 155, 155, 155, 165, 165, 165, 169, 176, 176, 184, 185, 239, 239, 240, 240, 240, 241, 257, 257, 258, 258, 260, 260, 262, 262, 262, 265, 273, 274, 281, 281, 283, 283, 295, 296, 296, 298, 298, 298, 309, 309, 310, 310, 336, 338, 345, 345, 346, 346, 377, 379, 427, 427, 427, 427, 428, 432, 440, 441], "frequencies_at_zone_boundary_cm-1": {"A": [28, 28, 28, 28, 59, 59, 65, 65, 65, 65, 65, 65, 82, 82, 82, 82, 86, 86, 94, 94, 94, 94, 101, 101, 122, 122, 122, 122, 126, 126, 126, 126, 129, 129, 152, 152, 152, 152, 153, 153, 167, 167, 172, 172, 172, 172, 184, 184, 239, 239, 239, 239, 241, 241, 258, 258, 258, 258, 260, 260, 260, 260, 264, 264, 273, 273, 282, 282, 282, 282, 297, 297, 297, 297, 299, 299, 309, 309, 309, 309, 337, 337, 346, 346, 346, 346, 381, 381, 427, 427, 427, 427, 432, 432, 440, 440], "M": [44, 47, 55, 56, 64, 65, 69, 70, 73, 75, 76, 77, 80, 82, 85, 87, 92, 94, 96, 101, 105, 107, 115, 118, 119, 122, 123, 125, 125, 125, 127, 129, 134, 135, 146, 148, 148, 150, 155, 155, 158, 164, 167, 169, 171, 172, 178, 180, 239, 239, 241, 241, 242, 242, 255, 259, 261, 262, 262, 264, 264, 265, 268, 268, 272, 276, 279, 280, 281, 282, 291, 293, 294, 300, 300, 300, 302, 306, 308, 309, 322, 322, 346, 346, 368, 371, 375, 377, 426, 426, 426, 427, 430, 431, 439, 440], "L": [47, 47, 52, 52, 64, 64, 67, 67, 75, 75, 77, 77, 82, 82, 91, 91, 91, 91, 98, 98, 102, 102, 117, 117, 121, 121, 125, 125, 125, 125, 127, 127, 136, 136, 143, 143, 153, 153, 155, 155, 162, 162, 168, 168, 171, 171, 179, 179, 239, 239, 241, 241, 242, 242, 257, 257, 262, 262, 263, 263, 264, 264, 269, 269, 274, 274, 280, 280, 281, 281, 292, 292, 297, 297, 300, 300, 305, 305, 307, 307, 322, 322, 346, 346, 369, 369, 376, 376, 426, 426, 426, 426, 431, 431, 439, 439]}, "dispersion_cm-1": {"(ζ, 0, 0)": {"ζ = 0": [0, 0, 0, 40, 40, 58, 58, 58, 71, 71, 72, 75, 78, 78, 80, 84, 84, 88, 91, 91, 98, 98, 99, "…", 428, 430, 432, 440, 441], "ζ = 1/4*": [27, 29, 46, 52, 56, 62, 64, 66, 68, 71, 75, 77, 80, 83, 84, "…", 428, 430, 431, 439, 440], "ζ = 1/2": [44, 47, 55, 56, 64, 65, 69, 70, 73, 75, 76, 77, 80, 82, 85, "…", 427, 430, 431, 439, 440]}, "(ζ, ζ, 0)": {"ζ = 0": [0, 0, 0, 40, 40, 58, 58, 58, 71, 71, 72, 75, 78, 78, 80, 84, 84, 88, 91, 91, 98, 98, 99, "…", 428, 430, 432, 440, 441], "ζ = 1/3*": [56, 56, 57, 60, 60, 64, 69, 73, 73, 74, 74, 77, 84, 84, 89, 89, 89, 96, 96, 97, 109, 109, 110, 116, "…", 374, 426, 426, 426, 426, 430, 430, 439, 439], "ζ = 1/2": [44, 47, 55, 56, 64, 65, 69, 70, 73, 75, 76, 77, 80, 82, 85, "…", 427, 430, 431, 439, 440]}, "(0, 0, ζ)": {"ζ = 0": [0, 0, 0, 40, 40, 58, 58, 58, 71, 71, 72, 75, 78, 78, 80, 84, 84, 88, 91, 91, 98, 98, 100, 120, 120, "…", 427, 427, 431, 432, 440, 441], "ζ = 1/4*": [15, 15, 33, 37, 37, 60, 60, 60, 69, 69, 70, 71, 79, 79, 83, 84, 84, 88, 92, 92, 97, 97, 99, "…", 427, 427, 427, 427, 431, 432, 440, 441], "ζ = 1/2": [28, 28, 28, 28, 59, 59, 65, 65, 65, 65, 65, 65, 82, 82, 82, 82, 86, 86, 94, 94, 94, 94, 101, 101, 122, 122, 122, 122, 126, 126, 126, 126, 129, 129, 152, 152, 152, 152, 153, 153, 167, 167, 172, 172, 172, 172, "…", 346, 346, 346, 346, 381, 381, 427, 427, 427, 427, 431, 431, 440, 440]}}, "density_of_states": {"bin_width_cm-1": 25, "percent_of_modes": [0, 3, 8, 11, 8, 8, 10, 2, 0, 6, 12, 11, 6, 3, 2, 2, 0, 8]}, "mean_frequency_cm-1": 213, "mean_frequency_by_element_cm-1": {"Cu": 131, "Ge": 202, "W": 167, "S": 281}, "debye_temperature_of_the_mean_frequency_K": 408, "widest_gap_cm-1": 54, "branch_groups": [{"branches": 48, "range_cm-1": [0, 185], "kinetic_energy_percent": {"Cu": 66, "S": 15, "W": 10}}, {"branches": 6, "range_cm-1": [239, 242], "kinetic_energy_percent": {"S": 82, "Cu": 18}}, {"branches": 16, "range_cm-1": [255, 283], "kinetic_energy_percent": {"S": 87, "Cu": 12}}, {"branches": 10, "range_cm-1": [291, 312], "kinetic_energy_percent": {"S": 89}}, {"branches": 2, "range_cm-1": [321, 338], "kinetic_energy_percent": {"S": 95}}, {"branches": 6, "range_cm-1": [345, 383], "kinetic_energy_percent": {"S": 73, "Ge": 27}}, {"branches": 6, "range_cm-1": [426, 432], "kinetic_energy_percent": {"S": 81, "W": 17}}, {"branches": 2, "range_cm-1": [439, 441], "kinetic_energy_percent": {"S": 99}}], "zero_point_energy_meV_per_atom": 39.6, "vibrational_free_energy_meV_per_atom": {"50 K": 39, "100 K": 36, "200 K": 19, "298 K": -7, "600 K": -129, "1000 K": -349}, "vibrational_entropy_J_per_K_mol_atoms": {"50 K": 3.2, "100 K": 9.8, "200 K": 21.4, "298 K": 29.9, "600 K": 46.4, "1000 K": 58.9}, "isochoric_heat_capacity_J_per_K_mol_atoms": {"50 K": 6.1, "100 K": 13.1, "200 K": 20.1, "298 K": 22.4, "600 K": 24.3, "1000 K": 24.7}, "isochoric_specific_heat_at_298_K_J_per_g_K": 0.402, "mean_on_site_force_constant_N_per_m": {"Cu": 79, "Ge": 225, "W": 478, "S": 167}, "rms_displacement_along_one_axis_at_298_K_Å": {"Cu": 0.115, "Ge": 0.084, "W": 0.081, "S": 0.094}, "rms_displacement_along_one_axis_at_0_K_Å": {"Cu": 0.05, "Ge": 0.04, "W": 0.031, "S": 0.049}, "rms_displacement_by_axis_at_298_K_Å": {"Cu": {"c": 0.112, "perpendicular to c": 0.116}, "Ge": {"c": 0.081, "perpendicular to c": 0.086}, "W": {"c": 0.078, "perpendicular to c": 0.082}, "S": {"c": 0.092, "perpendicular to c": 0.095}}}, "ground_state": {"method": "r²SCAN", "program": "dft", "energy_above_hull_meV_per_atom": 0, "magnetic_order": "none"}, "notes_on_the_results": {"notes": ["The optical frequencies at Γ are without the shift of the longitudinal modes, which takes none above the highest.", "The zone's boundary is listed only where a wave doubles the cell. The softest mode there has 44% of its kinetic energy on Cu, 27% on S and 22% on W, and moves the atoms mostly perpendicular to c."]}, "run_times": {"this_property": ["r²SCAN single point (32 atoms, 4×4×4 k-mesh): 64 s on 4 vCPUs (AMD EPYC).", "r²SCAN single point, 92 runs: from 37 s (32 atoms, 4×4×4 k-mesh) to 1.7 min (64 atoms, 32 k-points) on 16 vCPUs (AMD EPYC), summing to 1.9 h.", "r²SCAN DFPT permittivity and Born charges with their ground state (32 atoms, 48 k-points, further k-points of its own for the field's response): 2.1 min on 16 vCPUs (AMD EPYC).", "phonopy, phonon spectrum and thermal properties from given force constants (32 atoms): 5 s on 4 vCPUs (AMD EPYC).", "phonopy, phonon density of states from given force constants (32 atoms): 2 s on 4 vCPUs (AMD EPYC).", "phonopy, phonon dispersion from given force constants (32 atoms): 1 s on 4 vCPUs (AMD EPYC).", "Together these used 31 vCPU-hours."]}}